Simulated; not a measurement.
{"formula": "Rb3Fe2S4", "space_group": "Pnma", "property": "altermagnetism and spin splitting", "method": {"name": "r²SCAN+rVV10", "program": "dft", "known_error": "Its classing of a given order agreed with a second analysis for all 137 antiferromagnets in our tests, and r²SCAN overstated the largest splitting by 40% in the one metal that we set against photoemission (Yang et al., arXiv:2405.12575)."}, "notes": ["These values belong to the calculated collinear order, which may well not be the real one, and another order would have others.", "In the calculated order, spins are opposed in all of the Fe–Fe pairs at 2.78 Å and in none at 2.91 Å. The real crystal's pattern can be another.", "The remaining notes are on the crystal's structure and ground state.", "Without a U, the gap in r²SCAN+rVV10 of a compound with moments on an open d shell can be several times too narrow.", "r²SCAN+rVV10 can choose the wrong magnetic order, or give one to a crystal that really has none."], "values": {"is_altermagnet": true, "largest_spin_moment_within_a_sphere_μB": 3.37, "wave_type": "d", "mean_splitting_in_the_top_1_eV_of_filled_states_eV": 0.004, "mean_splitting_in_the_bottom_1_eV_of_empty_states_eV": 0.004, "largest_splitting_in_those_filled_states_eV": 0.044, "is_clearly_below_other_sorts_of_order": false, "best_other_order_less_best_altermagnet_meV_per_magnetic_atom": null}, "structure": {"cell": {"a": 7.357, "b": 10.992, "c": 11.912}, "sites": [["Rb", "4c", 0.0815, 0.25, 0.2291], ["Rb", "8d", 0.0666, 0.0707, 0.8624], ["Fe", "8d", 0.0517, 0.1234, 0.5309], ["S", "4c", 0.2811, 0.25, 0.4698], ["S", "4c", 0.4148, 0.25, 0.8449], ["S", "8d", 0.1488, 0.555, 0.6076]], "relaxed_in": "r²SCAN+rVV10", "starting_structure": "a calculated one from the Materials Project"}, "ground_state": {"method": "r²SCAN+rVV10", "program": "dft", "energy_above_hull_meV_per_atom": 0, "magnetic_order": "antiferromagnetic"}, "notes_on_the_results": {"notes": ["It is an altermagnet, of d-wave type. No translation or inversion takes one spin's atoms to the other's, but a twofold screw rotation does. So the two spins' bands are split, with a sign that changes across two surfaces through Γ. Of the orders that were searched, the best that isn't an altermagnet came out no higher than it. That compares the best order of each sort on the structure and k-points of the search's rougher runs, and so leaves out what each gains by relaxing. An order that alternates from cell to cell is no altermagnet. For each of the 7 distinct ways to double the cell, the one that is most like this order was also run, with no atom moved from this order's own relaxed structure. The lowest of those, which alternates across the (001) planes, lies 1 meV per Fe higher.", "The splittings leave out spin–orbit coupling, and are between each band and the same band of the other spin at its k-point. A mean splitting is over a mesh of 251 k-points that is skewed to keep off the planes where symmetry allows no splitting. The largest splitting found in the top 1 eV of the filled states is 0.044 eV, between −0.78 and −0.74 eV from the valence top, at a point near k = (0.27, 0.22, 0). Bands are paired in order of energy, which understates a splitting where they cross. Here k is in the reciprocal axes of the conventional cell."]}, "run_times": {"this_property": ["r²SCAN+rVV10 single point with band energies (36 atoms, 54 k-points, bands at 125 k-points, spin-polarised): 3.3 min on 16 vCPUs (AMD EPYC).", "r²SCAN+rVV10 single point, 8 runs (spin-polarised): from 33 s (36 atoms, 32 k-points) to 2.3 min (72 atoms, 16 k-points) on 16 vCPUs (AMD EPYC), summing to 12 min.", "Together these used 4.0 vCPU-hours."]}}